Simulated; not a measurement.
{"formula": "Hf2TaAu", "space_group": "P4/mmm", "property": "orbital make-up of the electronic states", "method": {"name": "r²SCAN, with Löwdin's projections of the states", "program": "our DFT code", "known_error": "In our tests on 61 crystals, our DFT code and VASP agreed within 0.05 eV on a centre and 1 point on a share nine times in ten, but another choice of orbitals often changes a share by 10 to 60% of itself, and typically moves a centre by 0.1 eV, or by 0.3 for an early metal's d and 0.7 for a metal's p."}, "notes": ["Our DFT code projects the states on free atoms' orbitals, made orthogonal by Löwdin's method, and our own script averages over energy, so counts and shares are approximate.", "A shell's centre is the mean energy of the middle 80% of its filled states, over all its element's atoms, and its marks are the means around their 10% and 90% points. Its count includes its share of the bonds, so a formally empty shell has one too.", "Energies are from the Fermi level, and states are counted down to −12 eV, or −17 for Hf 5d and Ta 5d. A shell may have gaps between its marks, so its centre is a mean and needn't be a level. Weight in a distant band can pull a mark far out, and the centre too.", "Densities of states are of both spins, and are converged to about 5%, except beside narrow peaks and in dips. Those at the Fermi level are averaged over about 0.1 eV, so beside a steep edge they take in its tail.", "The rest of the states lies in shells that aren't named, such as most elements' outer s, or in no orbital, as between the atoms. Most metals' empty p shells aren't projected on, so their neighbours' counts and shares take in part of that weight.", "These states are calculated without spin–orbit coupling, which would split Au 5d, Hf 5d and Ta 5d."], "structure": {"cell": {"a": 3.31, "c": 7.174}, "sites": [["Hf", "2g", 0, 0, 0.2478], ["Ta", "1c", 0.5, 0.5, 0], ["Au", "1d", 0.5, 0.5, 0.5]], "relaxed_in": "r²SCAN", "starting_structure": "a calculated one from the Alexandria database"}, "values": {"filled_shells": {"Hf 5d": {"electrons_per_atom": 3.1, "centre_eV": -2.09, "lower_mark_eV": -5.5, "upper_mark_eV": -0.4}, "Ta 5d": {"electrons_per_atom": 4.1, "centre_eV": -1.65, "lower_mark_eV": -3.4, "upper_mark_eV": -0.4}, "Au 5d": {"electrons_per_atom": 9.5, "centre_eV": -5.47, "lower_mark_eV": -6.2, "upper_mark_eV": -4.0}}, "states_at_the_fermi_level_per_eV_per_atom": 0.81, "mean_states_per_eV_per_atom_in_ranges_from_the_fermi_level": {"−1.5 to 0 eV": 0.91, "−0.3 to 0 eV": 0.87, "0 to 0.3 eV": 0.74, "0 to 1.5 eV": 0.75}, "shares_at_the_fermi_level_percent": {"Hf 5d": 44, "Ta 5d": 32, "Au 5d": 3, "the rest": 21}, "states_at_the_fermi_level_per_eV_per_atom_of_its_element": {"Hf 5d": 0.71, "Ta 5d": 1.04, "Au 5d": 0.1}}, "ground_state": {"method": "r²SCAN", "program": "our DFT code", "energy_above_hull_meV_per_atom": 95, "magnetic_order": "none"}, "notes_on_the_results": {"notes": ["Within 1.5 eV of the Fermi level the density of states, per eV and atom and averaged over about 0.1 eV, is highest (1.08) at −0.90 eV. It stays above half of that from −2.98 to +1.23 eV, which reaches beyond those 1.5 eV. Within 1.5 eV of the Fermi level it is lowest (0.33) at +1.45 eV."]}, "run_times": {"this_property": ["Our DFT code, r²SCAN single point with density of states (4 atoms, 605 k-points, 3,600-point k-mesh for the density of states): 17 s on 4 vCPUs (AMD EPYC)."]}}